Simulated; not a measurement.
{"formula": "Gd2SbI2", "space_group": "P-3m1", "property": "Mössbauer parameters", "of": {"nucleus": "121Sb"}, "method": {"name": "r²SCAN+rVV10", "program": "dft", "known_error": "In our tests its isomer shifts missed 16 measured ones by 0.5 mm/s on average, and its quadrupole couplings missed 83 measured ones of various elements, three of them Sb's, by 10% in the median."}, "notes": ["The parameters are for atoms at rest. Velocities are for the γ ray of 37.13 keV. The coupling is eQVzz, for the ground level's tabulated quadrupole moment Q of −543 mb (Stone, IAEA, INDC(NDS)-0833, 2021).", "The hyperfine field rests on the calculated magnetic order, leaves out its orbital and dipolar parts, and isn't given as a value. At Sb in Pd₂MnSb it was 15% too large (Phys. Rev. C 13, OSTI 7362589).", "The isomer shift is against InSb, from the density at the nucleus by a straight line that is fitted to the measured shifts of 16 sites. In our tests that line put InSb itself at +0.47 mm/s, and not at zero. How well it ranks similar crystals hasn't been tested.", "Spin–orbit coupling is left out, which can move the gradients at and beside Gd, Sb and I. In our tests it moved some heavy elements' by next to nothing, and Bi's in Bi₂Se₃ by over half.", "The gradients are those of the magnetic state, whose order, uneven filling of the orbitals or slight distortion can give a site a gradient or an asymmetry that the structure's symmetry forbids.", "The remaining notes are on the crystal's structure and ground state.", "Without a U, r²SCAN+rVV10 can turn an insulating oxide or halide with moments into a metal."], "caution": "The crystal's structure or ground state is in some doubt; see the notes after the results.", "structure": {"cell": {"a": 4.344, "c": 10.757}, "sites": [["Gd", "2d", "1/3", "2/3", 0.1597], ["Sb", "1a", 0, 0, 0], ["I", "2d", "1/3", "2/3", 0.659]], "relaxed_in": "r²SCAN+rVV10", "starting_structure": "a calculated one from the Alexandria database"}, "values": {"sites": {"Sb": {"isomer_shift_mm_per_s": 1.6, "quadrupole_coupling_mm_per_s": -0.47, "Vzz_1e21_V_per_m2": 1.06, "asymmetry": 0, "Vzz_axis": "along c", "contact_hyperfine_field_T": null}}}, "ground_state": {"method": "r²SCAN+rVV10", "program": "dft", "energy_above_hull_meV_per_atom": 0, "magnetic_order": "antiferromagnetic"}, "notes_on_the_results": {"notes": ["At Sb the calculation gives a contact hyperfine field of zero.", "By Löwdin's projections, Sb's valence shell holds 1.49 s and 3.93 p electrons, of which the p orbital along the axis of Vzz holds 1.32 electrons, and the two across it 1.31 each on average. These counts move charge from anions to cations, so they compare only between sites with like neighbours, and to about 0.03 electron. In our tests an imbalance of under 0.2 electron followed the gradient poorly. In a few test crystals an s electron was worth about −19 mm/s of shift, and a p electron +1.", "The remaining notes are on the crystal's structure and ground state.", "r²SCAN+rVV10 can choose the wrong magnetic order in a metal."]}, "run_times": {"this_property": ["r²SCAN+rVV10 single point with electric field gradients, 2 runs (5 atoms, spin-polarised): 2.2 min (1,125 k-points) and 4.7 min (2,888 k-points) on 16 vCPUs (Intel Xeon).", "r²SCAN+rVV10 single point (5 atoms, 576 k-points, spin-polarised): 90 s on 16 vCPUs (Intel Xeon).", "Together these used 2.2 vCPU-hours."]}}